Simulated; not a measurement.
{"formula": "CaAl6(SO4)4(OH)12", "space_group": "R-3m", "property": "effective masses", "method": {"name": "r²SCAN+rVV10 without spin–orbit coupling or phonons, as the bare bands' conductivity masses, averaged over each edge's carriers at 300 K", "program": "The DFT code and BoltzTraP2 26.3.1", "known_error": "We have no test on bands as narrow as its holes', whose masses depend strongly on the functional, and whose real carriers often hop as small polarons, while in our tests the electrons' masses of 12 semiconductors were 8% off HSE06's."}, "notes": ["A carrier's mass is the harmonic mean over directions.", "The distance to the next band is the least at one k-point, among the states within 0.1 eV of the edge.", "The calculated cell is nearly 2 copies of a smaller one. That folds the bands, so the next band can be the same one, brought from another wavevector.", "The remaining notes are on the crystal's structure and ground state.", "The gap in r²SCAN+rVV10 is typically 20 to 30% too narrow, by our tests."], "structure": {"cell": {"a": 6.962, "c": 32.873}, "sites": [["Ca", "3a", 0, 0, 0], ["Al", "18h", 0.1653, 0.8347, 0.5842], ["H", "18h", 0.1339, 0.8661, 0.7239], ["H", "18h", 0.1445, 0.8555, 0.2199], ["S", "6c", 0, 0, 0.1519], ["S", "6c", 0, 0, 0.3429], ["O", "6c", 0, 0, 0.1963], ["O", "6c", 0, 0, 0.2986], ["O", "18h", 0.116, 0.884, 0.1368], ["O", "18h", 0.1159, 0.8841, 0.6419], ["O", "18h", 0.1213, 0.8787, 0.9353], ["O", "18h", 0.1298, 0.8702, 0.4267]], "relaxed_in": "r²SCAN+rVV10", "starting_structure": "a calculated one from the Materials Project"}, "values": {"electron_mass_mₑ": 0.52, "electron_masses_by_direction_mₑ": {"in the ab plane": 0.51, "along c": 0.53}, "electron_density_of_states_mass_mₑ": 0.51, "effective_density_of_conduction_states_at_300_K_per_cm3": 9.1e+18, "distance_to_the_next_conduction_band_eV": 0.55, "hole_mass_mₑ": 5.2, "hole_masses_by_direction_mₑ": {"in the ab plane": 3.7, "along c": 39}, "hole_density_of_states_mass_mₑ": 9.8, "effective_density_of_valence_states_at_300_K_per_cm3": 7.7e+20, "distance_to_the_next_valence_band_eV": 0.0}, "ground_state": {"method": "r²SCAN+rVV10", "program": "dft", "energy_above_hull_meV_per_atom": 0, "magnetic_order": "none"}, "run_times": {"this_property": ["r²SCAN+rVV10 single point with band energies, 5 runs (51 atoms, 25 k-points): from 12 s (bands at 16 k-points) to 78 s (bands at 320 k-points) on 16 vCPUs (AMD EPYC), summing to 3.2 min.", "BoltzTraP2, band interpolation and Boltzmann transport (51 atoms, 7 bands, 202 irreducible k-points): 3 s on 4 vCPUs (Intel Xeon).", "Together these used 52 vCPU-minutes."]}}